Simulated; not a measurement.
{"formula": "MnScF5", "space_group": "C2/c", "property": "refractive index and optical absorption", "method": {"name": "r²SCAN+U by independent particles, moved to HSE06's gap, without excitons, local fields, phonons or spin–orbit coupling", "program": "dft", "known_error": "We have no test on magnets, and in our tests on 54 other crystals with direct gaps over 1.2 eV, it missed the refractive index measured below the gap by 3% on average."}, "notes": ["In a magnet one shift for all transitions is crude, and those within an ion's own shell, which colour many such crystals, are missing.", "The onsets share the error of HSE06's gap. We have no test on such salts of divalent manganese, and in our tests on ten ionic halides without moments, to which it gave 4 to 6 eV, HSE06 was 1.1 to 2.6 eV narrower than the measured band gap.", "The remaining notes are on the crystal's structure and ground state.", "In our tests on five chlorides and bromides, the gap in r²SCAN with a U was up to 1.5 eV too narrow. We have tested no fluoride, whose gap may be several eV too narrow.", "r²SCAN+U can choose the wrong magnetic order, or give one to a crystal that really has none."], "structure": {"cell": {"a": 8.868, "b": 6.446, "c": 7.732, "beta": 116.11}, "sites": [["Mn", "4e", 0, 0.4698, 0.25], ["Sc", "4a", 0, 0, 0], ["F", "4e", 0, 0.1072, 0.25], ["F", "8f", 0.0245, 0.3026, 0.9579], ["F", "8f", 0.2467, 0.0431, 0.6349]], "relaxed_in": "r²SCAN+U (U = 1.7 eV on Mn)", "starting_structure": "a calculated one from the Alexandria database"}, "values": {"refractive_index_at_long_wavelengths": 1.48, "electronic_permittivity": 2.19, "refractive_index_at_589_nm": 1.49, "refractive_index_at_589_nm_by_polarisation": {"along c": 1.46, "along b": 1.5, "perpendicular to the bc plane": 1.51}, "birefringence_at_long_wavelengths": 0.043, "birefringence_at_589_nm": 0.046, "abbe_number": 66, "onset_of_direct_absorption_at_1_per_μm_eV": 5.93, "onset_above_band_gap_eV": 0.08, "onset_of_direct_absorption_at_10_per_μm_eV": 6.04, "direct_absorption_at_589_nm_per_μm": 0, "efficiency_of_an_ideal_solar_cell_0.5_μm_thick_by_direct_absorption_percent": 0.0}, "ground_state": {"method": "r²SCAN+U", "program": "dft", "energy_above_hull_meV_per_atom": 42, "magnetic_order": "antiferromagnetic"}, "notes_on_the_results": {"notes": ["Every transition is moved up by 1.31 eV, which makes the least direct gap 5.87 eV, as in HSE06. The band gap in HSE06 is 5.85 eV, and without phonons nothing is absorbed between the two.", "The transition across r²SCAN+U's least direct gap, at Γ, is weak: its Kane energy 2|p|²/m is 0.04 eV, as a mean over polarisations. No transition at that point up to 3.0 eV higher has a mean Kane energy of 1 eV.", "Some polarisation reaches 1 per μm at 5.90 eV, and at 6.04 eV all of them do, a spread of 0.14 eV. The first polarisation lies along b and the last perpendicular to the bc plane, 90° apart.", "Up to 13 eV, the mean ε₂, smoothed by 0.1 eV, has 5 peaks, of which the lowest in energy and the most prominent are 0.23 at 6.1 eV, 0.54 at 7.6 eV, 2.4 at 9.5 eV and 2.2 at 12.6 eV."]}, "run_times": {"this_property": ["HSE06 single point with band energies (14 atoms, 32 k-points, bands at 3 k-points, spin-polarised): 43 s on 16 vCPUs (AMD EPYC).", "r²SCAN+U single point with independent-particle optics (14 atoms, 245 k-points, 124 bands, k·p interpolation between the k-points, spin-polarised): 52 s on 16 vCPUs (AMD EPYC).", "r²SCAN+U single point with independent-particle optics (14 atoms, 245 k-points, 1 k-point for the optics, 48 empty bands, spin-polarised): 52 s on 16 vCPUs (AMD EPYC).", "Together these used 39 vCPU-minutes."]}}